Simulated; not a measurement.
{"formula": "HfTiZn4", "space_group": "Pmmm", "property": "orbital make-up of the electronic states", "method": {"name": "r²SCAN, with Löwdin's projections of the states", "program": "our DFT code", "known_error": "In our tests on 61 crystals, our DFT code and VASP agreed within 0.05 eV on a centre and 1 point on a share nine times in ten, but another choice of orbitals often changes a share by 10 to 60% of itself, and typically moves a centre by 0.1 eV, or by 0.3 for an early metal's d and 0.7 for a metal's p."}, "notes": ["Our DFT code projects the states on free atoms' orbitals, made orthogonal by Löwdin's method, and our own script averages over energy, so counts and shares are approximate.", "A shell's centre is the mean energy of the middle 80% of its filled states, over all its element's atoms, and its marks are the means around their 10% and 90% points. Its count includes its share of the bonds, so a formally empty shell has one too.", "In our tests against measurement (in arXiv:1505.05245 and arXiv:2007.11150), r²SCAN put the d states of Zn and Cd 1.6 to 3.2 eV too high.", "Energies are from the Fermi level, and states are counted down to −17 eV. A shell may have gaps between its marks, so its centre is a mean and needn't be a level. Weight in a distant band can pull a mark far out, and the centre too.", "Densities of states are of both spins, and are converged to about 5%, except beside narrow peaks and in dips. Those at the Fermi level are averaged over about 0.1 eV, so beside a steep edge they take in its tail.", "The rest of the states lies in shells that aren't named, such as most elements' outer s, or in no orbital, as between the atoms. Most metals' empty p shells aren't projected on, so their neighbours' counts and shares take in part of that weight.", "These states are calculated without spin–orbit coupling, which would split Hf 5d.", "The remaining notes are on the crystal's structure and ground state.", "r²SCAN can give a metal moments that are too large, or that the real one lacks, and can choose the wrong order."], "values": {"filled_shells": {"Hf 5d": {"electrons_per_atom": 3.8, "centre_eV": -2.09, "lower_mark_eV": -6.1, "upper_mark_eV": -0.3}, "Ti 3d": {"electrons_per_atom": 3.2, "centre_eV": -1.35, "lower_mark_eV": -4.6, "upper_mark_eV": -0.2}, "Zn 3d": {"electrons_per_atom": 9.9, "centre_eV": -7.36, "lower_mark_eV": -7.9, "upper_mark_eV": -6.8}}, "states_at_the_fermi_level_per_eV_per_atom": 0.65, "mean_states_per_eV_per_atom_in_ranges_from_the_fermi_level": {"−1.5 to 0 eV": 0.65, "−0.3 to 0 eV": 0.66, "0 to 0.3 eV": 0.53, "0 to 1.5 eV": 0.55}, "shares_at_the_fermi_level_percent": {"Ti 3d": 41, "Hf 5d": 36, "Zn 3d": 2, "the rest": 21}, "states_at_the_fermi_level_per_eV_per_atom_of_its_element": {"Hf 5d": 1.39, "Ti 3d": 1.6, "Zn 3d": 0.023}}, "structure": {"cell": {"a": 3.007, "b": 4.261, "c": 7.386}, "sites": [["Hf", "1a", 0, 0, 0], ["Ti", "1g", 0, 0.5, 0.5], ["Zn", "2s", 0.5, 0, 0.3375], ["Zn", "2t", 0.5, 0.5, 0.1714]], "relaxed_in": "r²SCAN", "starting_structure": "a calculated one from the Alexandria database"}, "ground_state": {"method": "r²SCAN", "program": "our DFT code", "energy_above_hull_meV_per_atom": 49, "magnetic_order": "antiferromagnetic"}, "notes_on_the_results": {"notes": ["Within 1.5 eV of the Fermi level the density of states, per eV and atom and averaged over about 0.1 eV, is highest (0.91) at the upper end of that range. Within 1.5 eV of the Fermi level it is lowest (0.35) at +0.80 eV."]}, "run_times": {"this_property": ["Our DFT code, r²SCAN single point with density of states (12 atoms, 300 k-points, 1,782-point k-mesh for the density of states, spin-polarised): 79 s on 16 vCPUs (Intel Xeon)."]}}